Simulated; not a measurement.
{"formula": "ScPuI4", "space_group": "P2/m", "property": "plasma frequency and Fermi velocity", "method": {"name": "r²SCAN+rVV10", "program": "The DFT code and BoltzTraP2 26.3.1", "known_error": "In our tests on 28 metals, its plasma frequencies missed the measured ones by 13% in the median and were mostly too high, most of all in the magnets Fe and FeSn, at 1.7 and 2.6 times the measured."}, "notes": ["BoltzTraP2 interpolated the bands from 16236 irreducible k-points. The sums over the Fermi surface are at 300 K, without spin–orbit coupling. The plasma frequency is Drude's, unscreened. All electrons are taken to have one mean free path λ, which isn't calculated. Correlations that make electrons heavier are left out.", "In reality an actinide's 5f bands are much changed by spin–orbit coupling and by correlation, which are left out, so these figures are only a rough guide wherever those bands reach the Fermi level.", "These are the figures of the magnetic order that is given, and can change much with that order.", "The remaining notes are on the crystal's structure and ground state.", "A partly filled 5f shell has several states in r²SCAN, and a calculation can end in one that is up to 0.1 eV per atom above the lowest, with another gap and another ranking of the magnetic orders. In our tests, r²SCAN's volumes for metals with moments on plutonium ran from 6% too small to 10% too large.", "The ground state's moments on plutonium are the spins alone, without the orbital moments that spin–orbit coupling brings. The real moments on plutonium, and their order, may be quite different, and in many such metals they vanish.", "DFT can miss strong correlation in the 5f bands of plutonium, so the real states at the Fermi level may be quite different.", "Without a U, r²SCAN+rVV10 can turn an insulating oxide or halide with moments into a metal.", "r²SCAN+rVV10 can give a metal moments that are too large, or that the real one lacks, and can choose the wrong order."], "caution": "Some of these results are doubtful; see the notes after them.", "values": {"plasma_frequency_eV": 0.62, "rms_fermi_velocity_1e5_m_per_s": 1.5, "resistivity_times_mean_free_path_1e-16_ohm_m2": 210, "lowest_plasma_frequency_eV": 0.04, "highest_plasma_frequency_eV": 0.84, "resistivity_times_mean_free_path_along_best_axis_1e-16_ohm_m2": 119, "resistivity_times_mean_free_path_along_worst_axis_1e-16_ohm_m2": null}, "structure": {"cell": {"a": 7.263, "b": 4.195, "c": 7.592, "beta": 107.51}, "sites": [["Sc", "1a", 0, 0, 0], ["Pu", "1e", 0.5, 0.5, 0], ["I", "2m", 0.2326, 0, 0.7338], ["I", "2n", 0.2301, 0.5, 0.2524]], "relaxed_in": "r²SCAN+rVV10", "starting_structure": "a calculated one from the Alexandria database"}, "ground_state": {"method": "r²SCAN+rVV10", "program": "dft", "energy_above_hull_meV_per_atom": 32, "magnetic_order": "antiferromagnetic", "kind_of_order_is_decided_in_this_method": false}, "notes_on_the_results": {"notes": ["The plasma frequency is 0.84 eV along a, 0.67 along b and 0.04 normal to the ab plane, with a root mean square of 0.62. On their own k-mesh, these sums have 0.24 states per eV and atom at the Fermi level.", "The resistivity times λ is 119 × 10⁻¹⁶ Ω m² along a, 171 along b and 42000 normal to the ab plane, with a harmonic mean of 210. A product of over 999 isn't given as a value, since it is only rough, and the k-mesh's noise can make it far too low.", "A plasma frequency under 0.2 eV may be mostly the k-mesh's noise.", "The remaining notes are on the crystal's structure and ground state.", "The magnetic order is undecided, since the lowest states are too close to rank with confidence.", "Spin–orbit coupling takes the ground state's density of states at the Fermi level from 0.36 to 0.52 per eV per atom. So large a change may come from a sharp peak, and is then unreliable."]}, "run_times": {"this_property": ["r²SCAN+rVV10 single point with band energies, 47 runs (12 atoms, 224 k-points, spin-polarised): from 80 s (bands at 52 k-points) to 16 min (bands at 752 k-points) on 16 vCPUs, summing to 6.5 h.", "BoltzTraP2, band interpolation and Boltzmann transport, 5 runs (12 atoms): from 2 s (16 bands, 140 irreducible k-points) to 32 s (16 bands, 2,599 irreducible k-points) on 4 vCPUs (AMD EPYC), summing to 46 s.", "BoltzTraP2, band interpolation and Boltzmann transport, 2 runs (12 atoms, 16 bands): 2.5 min (7,520 irreducible k-points) and 15 min (16,236 irreducible k-points) on 32 vCPUs (AMD EPYC).", "Together these used 114 vCPU-hours."]}}